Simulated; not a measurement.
{"formula": "Tl2Cu2SnS4", "space_group": "Ibam", "property": "an insulator's quasiparticle gap, as photoemission measures it", "method": {"name": "G₀W₀, starting from the crystal as relaxed in r²SCAN", "program": "dft", "settings": {"start": "HSE06"}, "as_run": ["G₀W₀ from HSE06, by the DFT code, on the structure that r²SCAN relaxed in the DFT code, with the screening's full dependence on frequency and without spin–orbit coupling or phonons."], "by_quantity": ["band gap, least direct gap: G₀W₀ from HSE06"], "in_general": "One step of many-body perturbation theory corrects a starting functional's band edges for screened exchange and correlation. Excitons, phonons and spin–orbit coupling, which usually lower absorption edges, are left out. Started from r²SCAN it averaged 0.1 eV above 24 simple solids' measured gaps, and started from HSE06 0.3, scattering by 0.2. Those tests extrapolated the basis, where this calculation takes the DFT code's correction for it, and their errors needn't hold where compact d or f levels form a band edge. The DFT code calculates the quasiparticle levels. Our own scripts extrapolate them in k-points, apply the DFT code's correction for the incomplete basis, interpolate the corrections onto the crystal's denser bands, and for heavy atoms may estimate spin–orbit coupling from its effect in r²SCAN."}, "notes": ["G₀W₀ from HSE06, by the DFT code, on the structure that r²SCAN relaxed in the DFT code, with the screening's full dependence on frequency and without spin–orbit coupling or phonons."], "caution": "Some of these results are doubtful; see the notes after them.", "structure": {"cell": {"a": 5.29, "b": 11.503, "c": 13.614}, "sites": [["Tl", "8j", 0.2364, 0.3789, 0], ["Cu", "8g", 0, 0.2748, 0.25], ["Sn", "4a", 0, 0, 0.25], ["S", "16k", 0.2328, 0.1308, 0.1448]], "relaxed_in": "r²SCAN", "starting_structure": "a measured one from the Crystallography Open Database"}, "values": {"band_gap_by_G₀W₀_from_HSE06_in_eV": 1.49, "least_direct_gap_by_G₀W₀_from_HSE06_in_eV": 1.94, "excess_of_the_least_direct_gap_over_the_band_gap_by_G₀W₀_from_HSE06_in_eV": 0.45}, "notes_on_the_results": {"notes": ["Band gap by G₀W₀: 1.49 eV, indirect, from a point near k = (0.35, 0, 0) to Γ. The least direct gap is 1.94 eV, at Γ. Here k is in the reciprocal axes of the conventional cell.", "In HSE06, G₀W₀'s two edge states lie 1.05 eV apart. With bare exact exchange in place of HSE06's exchange and correlation they would lie 7.2 eV apart, so screening takes back 5.7 eV. The quasiparticles' weights Z are 0.75 at the top and 0.81 at the bottom.", "Convergence: 20 k-points, with the screening and the empty bands cut off at 100 eV, give an unconverged 1.01 eV between the final edge states. Extrapolating the mesh, from 9 and 20 points, changes that by +0.03 eV. The DFT code's own correction for the incomplete basis, taken from two further runs on that finer mesh, one without it and one with it and with the program's own choice of bands and screening cutoff, changes those states' separation by +0.45 eV. An edge lies between the mesh's points, where the correction is interpolated. The numerical error is about ±0.25 eV, mostly from the basis. That error's share from the basis isn't measured for this crystal, but is taken as 40% of the correction, and at least 0.25 eV.", "The compact d levels of Cu converge very slowly with the basis in GW, so where they form a band edge, the gap rests on the DFT code's correction for that basis, and may be off by a few tenths of an eV. Spin–orbit coupling narrows r²SCAN's gap by 0.11 eV."], "on_the_method": {"caveats": ["The compact d levels of Cu converge very slowly with the basis in GW, so where they form a band edge, the gap rests on the DFT code's correction for that basis, and may be off by a few tenths of an eV.", "An edge lies between the mesh's points, where the correction is interpolated. The numerical error is about ±0.25 eV, mostly from the basis. That error's share from the basis isn't measured for this crystal, but is taken as 40% of the correction, and at least 0.25 eV."], "uncertainty_of_the_calculation": {"band gap": "0.25 eV"}}}, "run_times": {"this_calculation": ["G₀W₀@HSE06 quasiparticle energies with their ground state, 2 runs (18 atoms, 1,042 bands, 100 eV screening cutoff): 43 s (9 k-points) and 64 s (20 k-points) on 16 vCPUs (AMD EPYC).", "G₀W₀@HSE06 quasiparticle energies without the basis correction, with their ground state (18 atoms, 20 k-points, 1,042 bands, 100 eV screening cutoff): 78 s on 16 vCPUs (Intel Xeon).", "G₀W₀@HSE06 quasiparticle energies with the basis correction, with their ground state (18 atoms, 20 k-points, 622 bands, 100 eV screening cutoff): 62 s on 16 vCPUs (Intel Xeon).", "r²SCAN single point with band energies, 2 runs (18 atoms, 72 k-points): 20 s (bands at 1 k-point) and 21 s (bands at 3 k-points) on 4 vCPUs (Intel Xeon).", "r²SCAN+SOC single point with band energies (18 atoms, 45 k-points, with a search for the band edges over many further k-points): 19 s on 16 vCPUs (AMD EPYC).", "Together these used 74 vCPU-minutes."]}}